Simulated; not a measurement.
{"material": "A free film of wurtzite (P6₃mc) ZnO with (10-10) faces, 6 layers of cations thick, with its lattice free, bare", "series": ["A free film of wurtzite (P6₃mc) ZnO with (10-10) faces, 6 layers of cations thick, bare. What changes is the strain.", "A free film of a compound in the phase wurtzite (P6₃mc) with (10-10) faces, 6 layers of cations thick, with its lattice free, bare. What changes is the compound."], "method": "Plane-wave PAW DFT in VASP 6.6.1, with static nuclei and a 600 eV cutoff, on a neutral periodic film of Zn12O12 with 14 Å of vacuum and a dipole correction. It was cut from the crystal's r²SCAN+rVV10 structure (indexed on a cell of 3.231, 3.231 and 5.200 Å at 90.0°, 90.0° and 120.0°), with a face of 3.231 × 5.200 Å at 90.0°. Energies are on a 3×3 k-mesh that is shifted off Γ. Levels are on a 6×4 one with Γ, which can miss a band's edge, and so are HSE06's energies, as differences from r²SCAN+rVV10's. One-shot HSE06 is HSE06's energy and levels on r²SCAN+rVV10's orbitals, without self-consistency. There is no vibrational energy, substrate or electrode. It began as the film that was found at that lattice with the help of the learned potential PET-MAD, whose search is in its own record, and r²SCAN+rVV10 then relaxed its atoms and its face's cell, with steps from PET-MAD. Areas are those before that, and its bonds are compared with the crystal's with that strain undone. Every atom was free, with no symmetry. The other functionals' values are single points on that structure and on its crystal's. By our own marks, a film keeps its phase if at most a twentieth of its middle layers' bonds break, as few are new, and as vectors they lie within 0.28 Å of the crystal's on average. A bond that moves by over 1.2 Å counts as broken.", "known_errors": ["r²SCAN+rVV10's bare surface energies, as means over Wulff shapes, against 17 measured on oxides, nearly all by calorimetry on powders: 28% off on average (our mark is 25%), and 7 are too large in size; the changes between them are 79% off (mark 50%), and 37 of 49 go the right way. This missed our marks. The measurements disagree too: monoclinic ZrO2 has 3.45 J/m² by its heat of solution (Radha et al., 2009), and 1.93 by that of adsorbing water (Drazin and Castro, 2015).", "r²SCAN+rVV10's shifts of the outer atoms, against 18 from diffraction on TiO2, Al2O3, MgO and ZnO: 64% off on average (our mark is 40%), and 12 are too large in size; 16 of 18 have the right sign. This missed our marks.", "The crystals' ionisation energies in HSE06, one-shot or self-consistent, against 9 from photoemission on oxides and GaN: 7% off on average (our mark is 10%), and 3 are too large in size; the changes between them are 71% off (mark 50%), and 24 of 27 go the right way. This missed our marks.", "A search with twice the effort, from another seed, found a lower form, by over 0.02 J/m², in 0 of 40 bare films that keep their phase. The largest gain was 0.00 J/m², or 0% of their mean surface energy.", "The records give the forms so found, but a film with no such start may have missed as much.", "In PBEsol, Quantum ESPRESSO's energies for each area differ from VASP's by 1.1% on average, in 82 of our bare films.", "On average over the 27 of our bare ZnO films that had both, one-shot HSE06 differs from self-consistent HSE06 by 0.4% in the energy for each area, +0.32 eV (+5.0%) in the ionisation energy and +0.09 eV (+3.4%) in the gap."], "thickness_at_the_crystal's_density_nm": 1.68, "r²SCAN+rVV10_phase": "Of the 24 bonds that its middle has as cut, it has broken 0, and it has made 0 new. As vectors they lie 0.04 Å from the crystal's. The coordination there is 4.0. So it keeps its phase.", "energies": {"about": "The film's energy over that of its crystal, for the area of its two faces, so it's their mean.", "surface_energy_J_per_m2": {"r²SCAN+rVV10": 1.28, "r²SCAN": 1.097, "PBEsol": 0.984, "LDA": 1.146, "one-shot HSE06": 0.986, "spread_as_percent_of_the_main_value": 23}, "the_compound's_usual_phase": "wurtzite (P6₃mc)", "the_film's_energy_over_that_phase's_crystal_meV_per_cation": {"r²SCAN+rVV10": 223.7, "r²SCAN": 191.8, "PBEsol": 172.0, "LDA": 200.3, "one-shot HSE06": 172.3}}, "r²SCAN+rVV10_stress": {"principal_strains_percent": [1.25, 0.57], "energy_gained_by_freeing_the_lattice_meV_per_cation": 2.2}, "r²SCAN+rVV10_polarisation": {"cations'_mean_shift_against_the_anions_along_x_y_and_the_normal_A": {"in_the_crystal": [0.0, 0.624, 0.0], "in_the_film's_middle": [0.001, 0.632, 0.0]}, "about_that_shift": "The film's is the crystal's, plus the mean change in each middle cation's offset from the centre of the 5 anions that are its nearest in the unstrained crystal.", "that_shift_in_the_middle_along_the_crystal's_as_percent_of_it": 101}, "levels_eV": {"the_top's_vacuum_over_the_bottom's": {"r²SCAN+rVV10": 0.0, "r²SCAN": 0.0, "PBEsol": 0.0, "LDA": 0.0}, "about_the_edges": "Against the vacuum beside each face. The film's own edges are its last filled and first empty levels, wherever in the film they lie. The crystal's edges are those of the bulk, placed by the mean potential at the middle layers' cations, so they leave out surface states and confinement.", "the_film's_own_edges": {"r²SCAN+rVV10": {"top": {"ionisation_energy": 5.95, "electron_affinity": 4.79}, "bottom": {"ionisation_energy": 5.95, "electron_affinity": 4.79}, "gap": 1.16}, "one-shot HSE06": {"top": {"ionisation_energy": 7.03, "electron_affinity": 4.53}, "bottom": {"ionisation_energy": 7.03, "electron_affinity": 4.53}, "gap": 2.5}}, "the_crystal's_edges": {"r²SCAN+rVV10": {"top": {"ionisation_energy": 6.23, "electron_affinity": 5.05}, "bottom": {"ionisation_energy": 6.23, "electron_affinity": 5.05}, "gap": 1.19}, "one-shot HSE06": {"top": {"ionisation_energy": 7.29, "electron_affinity": 4.71}, "bottom": {"ionisation_energy": 7.29, "electron_affinity": 4.71}, "gap": 2.58}}}, "r²SCAN+rVV10_structure": {"about": "Coordinations are Hoppe's effective ones, with their weighted bond lengths. An anion's charge is Bader's, with its hydrogens'. A face's anions are those down to 1.2 Å under its outer layer of cations.", "space_group_within_0.05_A": "Pmc2_1", "its_cut_leaves_two_like_faces": true, "the_crystal": {"coordination": 4.0, "bond_A": 1.969, "bader_charge_e": 1.27, "anions": ["2 O on 4 cations at 1.97 Å, -1.27 e"]}, "layers_of_cations_from_the_top": {"coordination": [3.4, 4.0, 4.0, 4.0, 4.0, 3.4], "bond_A": [1.926, 1.973, 1.973, 1.973, 1.973, 1.926], "bader_charge_e": [1.25, 1.26, 1.27, 1.27, 1.26, 1.25]}, "spacings_between_them_A": [2.668, 2.748, 2.758, 2.748, 2.668], "their_changes_from_the_crystal's_percent": [-4.6, -1.8, -1.4, -1.8, -4.7], "each_face's_anions_and_any_foreign_ones_inside": {"top": ["1 O on 3 cations at 1.89 Å, -1.22 e", "1 O on 4 cations at 1.96 Å, -1.25 e"], "bottom": ["1 O on 3 cations at 1.89 Å, -1.22 e", "1 O on 4 cations at 1.96 Å, -1.25 e"]}, "cell_A": [[3.271, -0.001, 0.0], [-0.001, 5.23, 0.0], [0.0, 0.0, 28.7]], "fractional_positions": {"O": "0.9974 0.8781 0.7558; 0.4974 0.3730 0.7247; 0.4984 0.8709 0.6607; 0.9983 0.3682 0.6284; 0.0006 0.8680 0.5642; 0.5004 0.3673 0.5322; 0.5026 0.8674 0.4678; 0.0025 0.3681 0.4358; 0.0028 0.8687 0.3716; 0.5030 0.3716 0.3393; 0.5024 0.8737 0.2753; 0.0022 0.3789 0.2442", "Zn": "0.9976 0.5300 0.7447; 0.4975 0.9951 0.7288; 0.4984 0.4953 0.6578; 0.9985 0.9883 0.6298; 0.0006 0.4898 0.5631; 0.5008 0.9885 0.5330; 0.5027 0.4886 0.4670; 0.0029 0.9900 0.4369; 0.0033 0.4889 0.3702; 0.5030 0.9960 0.3422; 0.5023 0.4960 0.2712; 0.0027 0.0308 0.2553"}}, "run_times": ["a crystal's r²SCAN+rVV10 relaxation in VASP, with steps from PET-MAD (4 atoms): 283 s on 8 vCPUs (AMD EPYC).", "a search of the faces with the learned potential PET-MAD, 3 runs (24 atoms): 106 to 250 s each on 16 vCPUs (AMD EPYC, Intel Xeon).", "a film's r²SCAN+rVV10 relaxation in VASP, with steps from PET-MAD, 3 runs (24 atoms): 346 to 1,312 s each on 16 vCPUs (AMD EPYC, Intel Xeon).", "relaxations with the learned potential PET-MAD (24 atoms): 14 s on 8 vCPUs (AMD EPYC).", "a film's single points in VASP, in r²SCAN+rVV10, r²SCAN, PBEsol and the LDA, with Bader's charges by critic2 (24 atoms): 758 s on 16 vCPUs (AMD EPYC).", "a film's one-shot HSE06 single point in VASP, after one in r²SCAN+rVV10 (24 atoms): 872 s on 16 vCPUs (Intel Xeon).", "a crystal's single points in VASP, in r²SCAN+rVV10, r²SCAN, PBEsol and the LDA, with Bader's charges by critic2, 2 runs (4 atoms): 141 to 258 s each on 8 vCPUs (AMD EPYC).", "a crystal's one-shot HSE06 single point in VASP, after one in r²SCAN+rVV10, 2 runs (4 atoms): 348 to 370 s each on 8 vCPUs (AMD EPYC)."]}